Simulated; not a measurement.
{"material": "amorphous SiO₂/largely crystalline HfO₂ with an oxide layer of 75% Li and 25% Ta", "family": "dipole layers between amorphous silica and largely crystalline hafnia", "design": {"dopant": "Ta", "codopant": "Li", "share": 75}, "added_cations_1e14_per_cm2": {"Li": 5.44, "Ta": 1.81}, "method": "Learned potentials made this structure. NEP89 quenched the two films, and PET-MAD relaxed them, and then, with every mass set to 25 u, melted the middle of the stack at 5000 K, held it at 3200 K for 4.5 ps, cooled it to 1400 K in 9 ps and then to 100 K, and relaxed it. r²SCAN at 500 eV (PAW, Γ point, dipole correction) then relaxed it for up to 12 steps, towards 0.12 eV/Å. Atoms tagged 0 stayed where the potentials put them, and those tagged 2 moved as one body. The undoped stacks' and crystalline oxides' values were calculated beforehand in the DFT code, with the same PAW files. A threshold shift is the vacuum step of a blank, which is the same stack with a layer of HfO₂, less this stack's.", "check_against_measurements": "This method missed its check: for six elements, differences between mean shifts were 0.32 V off, where 0.25 was allowed and predicting no change gives 0.44. That supports a large change's direction, and not its size. The other quantities are unchecked. No measured shift was compared for Li.", "limits": "There is no silicon channel, gate metal or fixed charge, and the layer was put at the interface by hand. The potentials have no explicit long-range electrostatics. PET-MAD's energies favour large dipoles more than r²SCAN's do, so it probably exaggerates differences between layers. The slab's free faces can set its gap. The melt's height is fixed by an assumed volume for each oxide, which the added thickness mostly repeats.", "note": "This is one small glass. Its step scatters from glass to glass by 0.6 to 1.2 V, depending on the layer, so only the mean of many is a prediction. A state's shares are as the DFT code divides it among the atoms, and another division would give other shares.", "zero_of_the_shifts": "The blank only adds HfO₂ to HfO₂, which should shift nothing, yet its vacuum step lies 0.26 ± 0.05 V from that of the stack with no layer, for an unknown cause. So the zero of these shifts is unsure by about that much, and those from the blank were mostly more negative than the measured ones.", "threshold_shift_of_all_cells_V": {"mean": -0.899, "standard_error": 0.077, "cells": 127, "mean_from_the_stack_with_no_layer": -0.644}, "r2SCAN": {"vacuum_step_hafnia_less_silica_eV": -0.372, "slab_gap_eV": 4.283, "highest_filled_state_shares": {"Si": 0.01, "O": 0.94, "Hf": 0.05, "Li": 0.0, "Ta": 0.0}, "lowest_empty_state_shares": {"Si": 0.01, "O": 0.41, "Hf": 0.57, "Li": 0.0, "Ta": 0.01}, "threshold_shift_V": -0.894, "largest_force_left_eV_per_angstrom": 0.11, "dopants": {"Li": {"effective_coordination_number": 2.97, "oxygen_bond_angstrom": 1.94, "share_of_its_oxygens_on_Si": 0.56, "share_of_its_oxygens_on_Hf": 0.56}, "Ta": {"effective_coordination_number": 5.2, "oxygen_bond_angstrom": 1.948, "share_of_its_oxygens_on_Si": 0.33, "share_of_its_oxygens_on_Hf": 0.44}}, "Si_O_Si_bridges": 41, "oxygens_on_one_Si": 14, "O_O_bonds": 0}, "structure_from_the_learned_potentials": {"cell_angstrom": [10.5, 10.5, 28.0], "elements": "Si O Si O O O O O O Si O O Si O O O Si O O O Si O O O Si O O O O O Si O Si Si Si Si Si Si O O O O O Si Si O O O Si O O Si O Si Si O O Si O Si O O O O Si O O O O O Si O O O O Hf O O O O Hf O O Hf O Hf Hf O O O O O Hf O Hf O Hf O Hf Hf Hf O Hf O Hf O Hf O Hf O O Hf O O Hf O Hf O O O O O O Hf Hf Hf Hf O O O O Hf O O O O O O O O O Hf O O Li O Li O Li O O Li O Ta O Ta Li Li O O", "tags": "1101011001111011100000001111101011110001110010010010100110011011100100011222211212221212111121121112121222112221121122111211122112222222111122121111111111111111", "positions_angstrom": [[8.525, 3.528, 12.695], [7.41, 2.3, 12.741], [9.562, 9.841, 6.559], [1.003, 6.896, 10.562], [8.583, 8.67, 5.951], [0.446, 0.852, 11.465], [2.701, 4.085, 13.749], [3.155, 3.699, 8.114], [9.185, 4.072, 5.854], [2.632, 6.769, 10.739], [2.324, 10.364, 13.051], [0.391, 8.805, 12.172], [7.582, 8.191, 9.861], [2.905, 9.26, 7.846], [3.377, 0.267, 9.955], [6.352, 2.829, 10.339], [2.677, 9.458, 9.439], [1.441, 1.63, 7.549], [7.373, 2.01, 6.033], [2.531, 6.176, 7.564], [7.741, 3.559, 6.485], [5.068, 5.57, 7.843], [2.299, 7.861, 5.623], [6.284, 1.317, 8.305], [0.67, 10.34, 12.755], [0.997, 2.796, 9.784], [9.18, 8.444, 10.101], [7.23, 6.896, 10.735], [5.439, 0.912, 11.71], [8.574, 0.166, 7.575], [5.953, 9.848, 12.047], [7.752, 3.458, 8.14], [3.654, 9.71, 13.846], [7.406, 2.35, 9.239], [7.453, 6.163, 12.198], [6.034, 2.442, 11.893], [7.122, 0.737, 7.048], [2.515, 6.272, 5.946], [0.587, 4.054, 7.569], [10.25, 0.018, 13.996], [4.963, 3.464, 12.497], [3.322, 5.509, 9.965], [2.121, 0.061, 5.645], [1.067, 1.28, 5.98], [0.52, 7.962, 17.82], [4.037, 5.784, 5.469], [10.129, 0.573, 5.646], [1.07, 9.376, 9.703], [3.575, 5.255, 8.398], [0.416, 9.106, 7.07], [5.923, 6.042, 12.803], [7.108, 8.424, 6.649], [8.708, 4.045, 14.175], [5.492, 5.781, 6.283], [1.964, 9.177, 6.52], [6.602, 9.378, 10.562], [4.581, 9.125, 12.562], [1.657, 3.068, 8.286], [7.347, 8.009, 8.209], [10.295, 2.14, 10.706], [7.843, 4.648, 11.748], [6.373, 9.893, 6.49], [3.3, 8.114, 10.168], [9.888, 3.108, 11.931], [0.22, 8.351, 10.609], [0.985, 2.749, 5.271], [1.237, 5.369, 5.398], [8.841, 1.855, 9.887], [6.233, 7.219, 6.017], [6.572, 4.59, 5.957], [0.334, 4.105, 5.968], [8.582, 6.75, 13.187], [9.341, 1.687, 17.055], [2.317, 8.23, 20.908], [0.554, 3.296, 22.723], [4.066, 7.116, 21.195], [5.812, 5.709, 20.709], [7.631, 4.354, 18.992], [0.892, 6.219, 14.584], [7.57, 0.489, 22.66], [5.776, 0.354, 18.534], [4.062, 3.3, 22.722], [0.561, 0.487, 22.666], [4.06, 1.865, 21.197], [0.633, 6.943, 19.118], [0.566, 7.113, 21.202], [9.331, 5.548, 18.554], [7.558, 3.299, 22.719], [7.75, 6.923, 18.846], [2.522, 6.365, 16.834], [10.043, 9.228, 18.065], [10.171, 6.864, 16.947], [9.308, 4.449, 22.296], [7.399, 9.665, 18.514], [5.779, 5.4, 18.594], [2.304, 0.452, 20.711], [9.142, 0.371, 18.625], [8.918, 4.484, 16.855], [7.564, 3.065, 17.43], [2.308, 4.448, 22.297], [2.436, 0.24, 18.527], [5.81, 2.98, 20.901], [6.446, 0.007, 15.185], [4.059, 5.74, 22.663], [0.556, 1.862, 21.194], [4.072, 8.548, 22.723], [3.887, 7.961, 16.95], [0.561, 4.295, 18.641], [5.811, 4.45, 22.291], [7.566, 8.549, 22.721], [5.817, 8.232, 20.9], [7.341, 8.046, 17.028], [4.13, 4.335, 19.03], [9.309, 5.709, 20.716], [2.497, 5.324, 18.632], [6.345, 1.311, 16.775], [9.319, 9.701, 22.292], [9.32, 8.23, 20.908], [4.042, 1.512, 19.007], [7.02, 9.844, 13.247], [5.617, 6.873, 17.222], [0.571, 8.545, 22.729], [4.086, 5.758, 14.893], [0.715, 2.772, 17.243], [9.424, 5.664, 15.084], [7.561, 1.865, 21.19], [5.819, 9.698, 22.292], [5.659, 9.062, 16.225], [3.89, 6.904, 19.022], [5.814, 0.456, 20.709], [7.557, 5.741, 22.668], [7.566, 7.116, 21.196], [4.063, 0.489, 22.665], [2.307, 2.977, 20.911], [9.315, 0.455, 20.705], [2.302, 5.704, 20.713], [4.188, 9.609, 18.219], [1.977, 1.242, 16.948], [2.558, 3.864, 16.988], [7.935, 6.774, 15.713], [0.56, 5.738, 22.673], [2.318, 9.698, 22.297], [7.505, 1.694, 19.064], [9.308, 2.983, 20.903], [1.857, 7.547, 13.724], [1.93, 8.775, 17.627], [3.203, 0.948, 11.625], [5.88, 3.98, 17.124], [4.2, 3.044, 17.622], [3.033, 6.468, 12.293], [4.574, 0.372, 14.466], [5.113, 0.555, 9.62], [3.206, 8.575, 14.911], [4.235, 5.196, 13.166], [8.136, 9.589, 15.794], [2.135, 4.957, 15.347], [9.636, 0.249, 15.617], [8.66, 8.798, 13.858], [0.544, 1.378, 19.064], [0.515, 3.918, 15.572]]}, "structure_after_r2SCAN": {"cell_angstrom": [10.5, 10.5, 28.0], "elements": "Si O Si O O O O O O Si O O Si O O O Si O O O Si O O O Si O O O O O Si O Si Si Si Si Si Si O O O O O Si Si O O O Si O O Si O Si Si O O Si O Si O O O O Si O O O O O Si O O O O Hf O O O O Hf O O Hf O Hf Hf O O O O O Hf O Hf O Hf O Hf Hf Hf O Hf O Hf O Hf O Hf O O Hf O O Hf O Hf O O O O O O Hf Hf Hf Hf O O O O Hf O O O O O O O O O Hf O O Li O Li O Li O O Li O Ta O Ta Li Li O O", "tags": "1101011001111011100000001111101011110001110010010010100110011011100100011222211212221212111121121112121222112221121122111211122112222222111122121111111111111111", "positions_angstrom": [[8.435, 3.584, 12.644], [7.295, 2.37, 12.683], [9.562, 9.841, 6.559], [0.997, 6.917, 10.446], [8.583, 8.67, 5.951], [0.354, 0.856, 11.371], [2.516, 4.267, 13.482], [3.155, 3.699, 8.114], [9.185, 4.072, 5.854], [2.622, 6.85, 10.684], [2.275, 10.496, 12.879], [0.452, 8.809, 12.089], [7.563, 8.215, 9.829], [2.905, 9.26, 7.846], [3.239, 0.399, 9.889], [6.292, 2.945, 10.268], [2.614, 9.536, 9.414], [1.441, 1.63, 7.549], [7.373, 2.01, 6.033], [2.531, 6.176, 7.564], [7.741, 3.559, 6.485], [5.068, 5.57, 7.843], [2.299, 7.861, 5.623], [6.284, 1.317, 8.305], [0.633, 10.368, 12.646], [0.956, 2.832, 9.778], [9.158, 8.446, 10.09], [7.161, 6.903, 10.633], [5.404, 0.968, 11.497], [8.574, 0.166, 7.575], [5.919, 9.927, 11.896], [7.752, 3.458, 8.14], [3.621, 9.852, 13.637], [7.364, 2.373, 9.235], [7.395, 6.166, 12.072], [5.939, 2.494, 11.796], [7.122, 0.737, 7.048], [2.515, 6.272, 5.946], [0.587, 4.054, 7.569], [10.185, -0.027, 13.876], [4.819, 3.453, 12.392], [3.335, 5.567, 9.955], [2.121, 0.061, 5.645], [1.067, 1.28, 5.98], [0.348, 8.285, 17.507], [4.037, 5.784, 5.469], [10.129, 0.573, 5.646], [1.008, 9.412, 9.624], [3.575, 5.255, 8.398], [0.416, 9.106, 7.07], [5.889, 6.022, 12.685], [7.108, 8.424, 6.649], [8.488, 4.173, 14.109], [5.492, 5.781, 6.283], [1.964, 9.177, 6.52], [6.592, 9.409, 10.461], [4.547, 9.207, 12.4], [1.657, 3.068, 8.286], [7.347, 8.009, 8.209], [10.23, 2.183, 10.691], [7.853, 4.674, 11.602], [6.373, 9.893, 6.49], [3.267, 8.212, 10.134], [9.826, 3.103, 11.957], [0.205, 8.359, 10.537], [0.985, 2.749, 5.271], [1.237, 5.369, 5.398], [8.781, 1.876, 9.892], [6.233, 7.219, 6.017], [6.572, 4.59, 5.957], [0.334, 4.105, 5.968], [8.529, 6.798, 13.03], [9.149, 1.944, 16.77], [2.134, 8.574, 20.613], [0.371, 3.641, 22.428], [3.883, 7.461, 20.899], [5.628, 6.054, 20.414], [7.469, 4.682, 18.698], [0.764, 6.446, 14.331], [7.387, 0.834, 22.365], [5.584, 0.654, 18.235], [3.879, 3.645, 22.426], [0.377, 0.832, 22.37], [3.876, 2.21, 20.901], [0.438, 7.305, 18.828], [0.383, 7.458, 20.906], [9.177, 5.871, 18.289], [7.374, 3.644, 22.424], [7.595, 7.252, 18.589], [2.392, 6.641, 16.546], [9.85, 9.55, 17.699], [10.054, 7.149, 16.639], [9.125, 4.793, 22.001], [7.221, 9.98, 18.284], [5.626, 5.691, 18.308], [2.121, 0.797, 20.416], [8.938, 0.666, 18.352], [8.896, 4.687, 16.651], [7.412, 3.367, 17.145], [2.124, 4.793, 22.001], [2.238, 0.593, 18.239], [5.626, 3.325, 20.606], [6.364, 0.303, 14.972], [3.875, 6.084, 22.367], [0.372, 2.207, 20.899], [3.889, 8.893, 22.428], [3.73, 8.269, 16.773], [0.396, 4.64, 18.416], [5.628, 4.794, 21.995], [7.382, 8.893, 22.426], [5.633, 8.577, 20.604], [7.187, 8.33, 16.799], [3.965, 4.665, 18.744], [9.126, 6.053, 20.42], [2.322, 5.635, 18.356], [6.196, 1.639, 16.496], [9.136, 10.046, 21.997], [9.136, 8.575, 20.612], [3.859, 1.851, 18.68], [6.976, 9.993, 13.088], [5.461, 7.178, 16.958], [0.387, 8.89, 22.433], [4.023, 5.742, 14.758], [0.467, 3.104, 16.999], [9.294, 5.893, 14.854], [7.378, 2.209, 20.895], [5.635, 10.043, 21.996], [5.523, 9.453, 16.1], [3.691, 7.244, 18.736], [5.63, 0.801, 20.414], [7.374, 6.086, 22.373], [7.382, 7.46, 20.9], [3.879, 0.834, 22.369], [2.124, 3.321, 20.616], [9.131, 0.8, 20.409], [2.119, 6.049, 20.418], [3.974, 9.931, 18.016], [1.711, 1.545, 16.651], [2.347, 4.134, 16.767], [7.797, 6.97, 15.562], [0.377, 6.082, 22.378], [2.134, 10.043, 22.001], [7.324, 2.022, 18.772], [9.125, 3.328, 20.608], [1.727, 7.774, 13.509], [1.751, 9.1, 17.332], [3.034, 1.204, 11.517], [5.732, 4.286, 16.841], [4.032, 3.38, 17.344], [3.02, 6.631, 12.235], [4.51, 0.574, 14.178], [4.957, 0.716, 9.524], [3.156, 8.751, 14.714], [4.16, 5.239, 13.031], [8.012, 9.844, 15.578], [1.986, 5.182, 15.092], [9.65, 0.37, 15.518], [8.605, 9.121, 13.793], [0.352, 1.72, 18.784], [0.377, 4.135, 15.25]]}, "run_times": ["melt and quench of 2 cells with the learned potential PET-MAD, 64 runs (160 atoms): 2,686 to 5,239 s each on 4 vCPUs (AMD EPYC, Intel Xeon).", "r²SCAN relaxation, 127 runs (160 atoms): 99 to 911 s each on 16 vCPUs (AMD EPYC, Intel Xeon).", "HSE06 single point, 3 runs (160 atoms): 622 to 738 s each on 16 vCPUs (Intel Xeon)."]}